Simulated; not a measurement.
{"formula": "ScVO4", "space_group": "I4_1/a", "property": "orbital make-up of the electronic states", "method": {"name": "r²SCAN, with Löwdin's projections of the states", "program": "our DFT code", "known_error": "In our tests on 61 crystals, our DFT code and VASP agreed within 0.05 eV on a centre and 1 point on a share nine times in ten, but another choice of orbitals often changes a share by 10 to 60% of itself, and typically moves a centre by 0.1 eV, or by 0.3 for an early metal's d and 0.7 for a metal's p."}, "notes": ["Our DFT code projects the states on free atoms' orbitals, made orthogonal by Löwdin's method, and our own script averages over energy, so counts and shares are approximate.", "A shell's centre is the mean energy of the middle 80% of its filled states, over all its element's atoms, and its marks are the means around their 10% and 90% points. Its count includes its share of the bonds, so a formally empty shell has one too.", "What a shell has below the lowest energy that is counted, as in the 2s bands of N, O and F, is left out, so its count can be short.", "Energies are from the valence-band top, and states are counted down to −12 eV. A shell may have gaps between its marks, so its centre is a mean and needn't be a level. Weight in a distant band can pull a mark far out, and the centre too.", "The shares of the highest filled and the lowest empty state are means over any states that are degenerate with them. Those within 0.3 eV can differ, since a flatter band nearby can outweigh that state.", "The rest of the states lies in shells that aren't named, such as most elements' outer s, or in no orbital, as between the atoms. Most metals' empty p shells aren't projected on, so their neighbours' counts and shares take in part of that weight.", "The d shell of Sc is wide enough to take in part of the neighbours' states, so its weight in the filled states can be too high.", "The remaining notes are on the crystal's structure and ground state.", "In our tests on thirteen oxides of pentavalent V, the gap in r²SCAN was from 13% narrower than the measured one to 30% wider, and more often wider."], "structure": {"origin_choice": 2, "cell": {"a": 4.851, "c": 10.619}, "sites": [["Sc", "4a", 0, 0.25, 0.125], ["V", "4b", 0, 0.25, 0.625], ["O", "16f", 0.1618, 0.0111, 0.2928]], "relaxed_in": "r²SCAN", "starting_structure": "a guess, made by putting other elements into a known structure and scaling its cell"}, "values": {"filled_shells": {"Sc 3d": {"electrons_per_atom": 1.1, "centre_eV": -3.02, "lower_mark_eV": -4.6, "upper_mark_eV": -0.9}, "V 3d": {"electrons_per_atom": 2.9, "centre_eV": -3.52, "lower_mark_eV": -4.7, "upper_mark_eV": -1.8}, "O 2p": {"electrons_per_atom": 4.8, "centre_eV": -2.5, "lower_mark_eV": -4.5, "upper_mark_eV": -0.5}}, "shares_within_0.3_eV_of_the_valence_band_top_percent": {"O 2p": 95, "Sc 3d": 2, "V 3d": 2, "the rest": 1}, "shares_within_0.3_eV_of_the_conduction_band_bottom_percent": {"V 3d": 70, "O 2p": 16, "Sc 3d": 10, "the rest": 3}, "shares_of_the_highest_filled_state_percent": {"O 2p": 98, "Sc 3d": 1, "the rest": 1}, "shares_of_the_lowest_empty_state_percent": {"V 3d": 78, "O 2p": 12, "Sc 3d": 4, "the rest": 6}}, "ground_state": {"method": "r²SCAN", "program": "our DFT code", "energy_above_hull_meV_per_atom": 24, "magnetic_order": "none"}, "notes_on_the_results": {"notes": ["The remaining notes are on the crystal's structure and ground state.", "The crystal's relaxation began in space group C2/c with 12 atoms in the primitive cell, and ended within 0.03 Å of the higher symmetry of space group I4_1/a.", "The crystal lies 24 meV per atom above another structure of this formula, a measured one (COD 4501809) in space group I4_1/amd."]}, "run_times": {"this_property": ["Our DFT code, r²SCAN single point with density of states (12 atoms, 6×6×6 k-mesh, 13×13×13 k-mesh for the density of states): 15 s on 16 vCPUs (AMD EPYC)."]}}